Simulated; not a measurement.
{"formula": "Sr2CrTaO6", "space_group": "I4/m", "property": "electronic permittivity and Born charges", "method": {"name": "HSE06 perturbation theory, with the ions held, on the structure from r²SCAN+U (U = 1 eV on Cr), in its magnetic order", "program": "dft", "known_error": "In our tests of HSE06 on 15 magnetic insulators, beside four in which it gave no value or didn't finish, the electronic permittivity was typically 6% from the measured one, and no crystal's mean error was much over 10%, except in two compounds of Eu, whose values were 20 and 51% too high."}, "notes": ["The indices and the reflectance, at normal incidence, hold well below the gap and above the vibrations, and the polarisability is by Clausius and Mossotti's relation. A single permittivity is a mean over directions, and the single index and the reflectance follow from the mean electronic permittivity. The principal indices are listed lowest first, and the birefringence is their spread.", "Tensors have x along a and y in the plane of a and b, and a Born tensor is that of the atom at its site's listed position, with a row for each direction of the field. An element's sites are numbered in the structure's order.", "The structure's stability wasn't tested in HSE06.", "The values leave out spin–orbit coupling.", "The remaining notes are on the crystal's structure and ground state.", "In our tests on oxides, the gap in r²SCAN with a U missed measured ones by 0.5 eV on average, and was about as often too wide as too narrow.", "r²SCAN+U can choose the wrong magnetic order, or give one to a crystal that really has none."], "structure": {"cell": {"a": 5.565, "c": 7.926}, "sites": [["Sr", "4d", 0, 0.5, 0.25], ["Cr", "2a", 0, 0, 0], ["Ta", "2b", 0, 0, 0.5], ["O", "4e", 0, 0, 0.2503], ["O", "8h", 0.2222, 0.2785, 0]], "relaxed_in": "r²SCAN+U (U = 1 eV on Cr)", "starting_structure": "a calculated one from the Open Quantum Materials Database"}, "values": {"electronic_permittivity": 4.43, "refractive_index": 2.11, "principal_refractive_indices": [2.102, 2.102, 2.113], "birefringence": 0.01, "reflectance_below_the_gap": 0.127, "electronic_polarisability_Å3_per_formula_unit": 15.6, "electronic_permittivity_tensor": [[4.42, 0, 0], [0, 4.42, 0], [0, 0, 4.46]], "born_charges_e": [{"site": "Sr", "mean": 2.56, "tensor": [[2.53, -0.03, 0], [0.03, 2.53, 0], [0, 0, 2.61]]}, {"site": "Cr", "mean": 3.89, "tensor": [[3.9, 0.12, 0], [-0.12, 3.9, 0], [0, 0, 3.87]]}, {"site": "Ta", "mean": 7.01, "tensor": [[7.01, -0.24, 0], [0.24, 7.01, 0], [0, 0, 7.0]]}, {"site": "O1", "mean": -2.66, "tensor": [[-1.71, -0.01, 0], [0.01, -1.71, 0], [0, 0, -4.55]]}, {"site": "O2", "mean": -2.67, "tensor": [[-3.28, -1.35, 0], [-1.45, -2.99, 0], [0, 0, -1.75]]}]}, "ground_state": {"method": "r²SCAN+U", "program": "dft", "energy_above_hull_meV_per_atom": 0, "magnetic_order": "antiferromagnetic"}, "run_times": {"this_property": ["HSE06 single point (20 atoms, 18 k-points, spin-polarised): 12 s on 16 vCPUs (AMD EPYC).", "HSE06 DFPT permittivity and Born charges with their ground state (20 atoms, 18 k-points, further k-points of its own for the field's response, spin-polarised): 2.0 min on 32 vCPUs (AMD EPYC).", "Together these used 67 vCPU-minutes."]}}